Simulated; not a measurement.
{"formula": "SrIrPtGa2", "space_group": "P4/nmm", "property": "Bader charges", "method": {"name": "r²SCAN, with Bader's analysis of the density", "program": "our DFT code", "known_error": "In our tests on over 100 crystals, our DFT code's and VASP's mean charges of an element differed by 0.01 e in the median, and by about 0.3 e at most, in perchlorates, where our DFT code's match a calculation with all the electrons."}, "notes": ["Sites are numbered by element in the order of the structure's list, and are given only where an element's atoms differ by 0.05 e or more.", "A Bader charge is not an oxidation state: in a salt it's usually smaller, and in an alloy it also counts how the atoms share the space.", "Our own script averages the atoms' charges, and gives any maximum of the density on a bond between two like atoms of a non-metal or metalloid to those atoms.", "Electrons between the atoms, as in an electride, count as an atom's unless the density has a maximum there.", "The values leave out spin–orbit coupling."], "values": {"mean_charges_e": {"Sr": 1.43, "Ir": -1.01, "Pt": -1.41, "Ga": 0.5}, "charges_of_unlike_sites_e": {"Ga1": 0.53, "Ga2": 0.47}, "mean_basin_volumes_Å3": {"Sr": 17.5, "Ir": 23.1, "Pt": 27.5, "Ga": 14.4}}, "structure": {"origin_choice": 2, "cell": {"a": 4.352, "c": 10.23}, "sites": [["Sr", "2c", 0.25, 0.25, 0.2384], ["Ir", "2a", 0.75, 0.25, 0], ["Pt", "2c", 0.25, 0.25, 0.6285], ["Ga", "2b", 0.75, 0.25, 0.5], ["Ga", "2c", 0.25, 0.25, 0.8809]], "relaxed_in": "r²SCAN", "starting_structure": "a calculated one from the Open Quantum Materials Database"}, "ground_state": {"method": "r²SCAN", "program": "our DFT code", "energy_above_hull_meV_per_atom": 4, "magnetic_order": "none"}, "run_times": {"this_property": ["Our DFT code, r²SCAN single point with Bader charges (10 atoms, 432 k-points): 15 s on 4 vCPUs (AMD EPYC)."]}}